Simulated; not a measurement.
{"formula": "FeCo6Ga5", "space_group": "Cmmm", "property": "altermagnetism and spin splitting", "method": {"name": "r²SCAN", "program": "dft", "known_error": "Its classing of a given order agreed with a second analysis for all 137 antiferromagnets in our tests, so it is as sure as the calculated order and structure."}, "notes": ["In the calculated order, spins are parallel out to 2.47 Å, and opposed in half of the Co1–Co1 pairs at 2.80 Å and in half of the Co2–Co2 pairs at 2.80 Å. An element's sites are numbered as they come in the structure. The real crystal's pattern can be another.", "The remaining notes are on the crystal's structure and ground state.", "r²SCAN puts the magnetic metals Cr, Fe and Co too low in energy beside many of their compounds, so one that has been made can seem unstable, most of all where that element is among its competing phases.", "r²SCAN can give a metal moments that are too large, or that the real one lacks, and can choose the wrong order."], "values": {"is_altermagnet": false, "largest_spin_moment_within_a_sphere_μB": 3.06}, "structure": {"cell": {"a": 4.075, "b": 12.253, "c": 5.594}, "sites": [["Fe", "2a", 0, 0, 0], ["Co", "4l", 0, 0.5, 0.2505], ["Co", "8n", 0, 0.1659, 0.2497], ["Ga", "2d", 0, 0, 0.5], ["Ga", "4i", 0, 0.3359, 0], ["Ga", "4j", 0, 0.3322, 0.5]], "relaxed_in": "r²SCAN", "starting_structure": "a calculated one from the Alexandria database"}, "ground_state": {"method": "r²SCAN", "program": "dft", "energy_above_hull_meV_per_atom": 20, "magnetic_order": "antiferromagnetic"}, "notes_on_the_results": {"notes": ["It isn't an altermagnet, since a translation takes one spin's atoms to the other's, which makes the two spins' bands the same at every k-point. None of the orders that were searched is one."]}}